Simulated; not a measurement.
{"material": "amorphous SiO₂/largely crystalline HfO₂ with an oxide layer of 50% Ga and 50% Sc", "family": "dipole layers between amorphous silica and largely crystalline hafnia", "design": {"dopant": "Ga", "codopant": "Sc", "share": 50}, "added_cations_1e14_per_cm2": {"Ga": 3.63, "Sc": 3.63}, "method": "Learned potentials made this structure. NEP89 quenched the two films, and PET-MAD relaxed them, and then, with every mass set to 25 u, melted the middle of the stack at 5000 K, held it at 3200 K for 4.5 ps, cooled it to 1400 K in 9 ps and then to 100 K, and relaxed it. r²SCAN at 500 eV (PAW, Γ point, dipole correction) then relaxed it for up to 12 steps, towards 0.12 eV/Å. Atoms tagged 0 stayed where the potentials put them, and those tagged 2 moved as one body. The undoped stacks' and crystalline oxides' values were calculated beforehand in the DFT code, with the same PAW files. A threshold shift is the vacuum step of a blank, which is the same stack with a layer of HfO₂, less this stack's.", "check_against_measurements": "This method missed its check: for six elements, differences between mean shifts were 0.32 V off, where 0.25 was allowed and predicting no change gives 0.44. That supports a large change's direction, and not its size. The other quantities are unchecked. No measured shift was compared for Ga. Measured with Sc alone, in other stacks: −0.05 V for a whole film of its oxide, with fixed charge taken out (Adachi et al., ECS Transactions 11(4), 157, 2007).", "limits": "There is no silicon channel, gate metal or fixed charge, and the layer was put at the interface by hand. The potentials have no explicit long-range electrostatics. PET-MAD's energies favour large dipoles more than r²SCAN's do, so it probably exaggerates differences between layers. The slab's free faces can set its gap. The melt's height is fixed by an assumed volume for each oxide, which the added thickness mostly repeats.", "note": "This is one small glass. Its step scatters from glass to glass by 0.6 to 1.2 V, depending on the layer, so only the mean of many is a prediction. A state's shares are as the DFT code divides it among the atoms, and another division would give other shares.", "zero_of_the_shifts": "The blank only adds HfO₂ to HfO₂, which should shift nothing, yet its vacuum step lies 0.26 ± 0.05 V from that of the stack with no layer, for an unknown cause. So the zero of these shifts is unsure by about that much, and those from the blank were mostly more negative than the measured ones. This layer's mean shift is negative from the blank and positive from the stack with no layer, so the calculation doesn't show which way it moves a threshold.", "threshold_shift_of_all_cells_V": {"mean": -0.052, "standard_error": 0.061, "cells": 126, "mean_from_the_stack_with_no_layer": 0.207}, "r2SCAN": {"vacuum_step_hafnia_less_silica_eV": -1.833, "slab_gap_eV": 4.291, "highest_filled_state_shares": {"Si": 0.02, "O": 0.94, "Hf": 0.02, "Ga": 0.0, "Sc": 0.01}, "lowest_empty_state_shares": {"Si": 0.01, "O": 0.44, "Hf": 0.46, "Ga": 0.03, "Sc": 0.06}, "threshold_shift_V": -0.569, "largest_force_left_eV_per_angstrom": 0.116, "dopants": {"Ga": {"effective_coordination_number": 4.05, "oxygen_bond_angstrom": 1.866, "share_of_its_oxygens_on_Si": 0.62, "share_of_its_oxygens_on_Hf": 0.44}, "Sc": {"effective_coordination_number": 4.77, "oxygen_bond_angstrom": 2.067, "share_of_its_oxygens_on_Si": 0.42, "share_of_its_oxygens_on_Hf": 0.58}}, "Si_O_Si_bridges": 38, "oxygens_on_one_Si": 20, "O_O_bonds": 0}, "structure_from_the_learned_potentials": {"cell_angstrom": [10.5, 10.5, 29.0], "elements": "Si O O O O O Si Si Si O O Si O O O O Si O Si O O Si Si O O O Si O O Si O O Si Si O Si O Si O O Si Si Si O O O O O Si O O O O O O O O O Si O O O Si O Si O Si O O O Si O Hf Hf Hf O O O O O O O O O O O O Hf Hf Hf O O Hf Hf Hf O Hf Hf O Hf Hf O O O O O Hf O O O Hf Hf O Hf O O O Hf O Hf O O O O O O O O Hf O O O O O O Hf Hf Hf O Hf O O O O O O Ga O Sc Ga O Ga O O Sc O O O O Ga O Sc O Sc", "tags": "11100010111010010101100000010100011110001100100101010010101101101001010122221122211221111112112221212121112211112111221221111222221221212221112211111111111111111111", "positions_angstrom": [[8.246, 5.122, 11.532], [8.997, 5.294, 10.121], [4.458, 0.138, 10.037], [1.648, 9.165, 5.854], [3.771, 7.743, 5.476], [7.476, 1.032, 6.116], [0.781, 1.508, 11.72], [8.667, 5.42, 8.53], [5.125, 6.646, 14.384], [10.163, 2.448, 12.423], [5.543, 2.647, 13.065], [5.131, 8.196, 6.263], [5.918, 8.676, 11.252], [7.151, 5.95, 8.41], [3.136, 3.356, 7.419], [6.311, 7.607, 13.649], [9.757, 3.975, 6.507], [7.498, 3.719, 11.7], [4.71, 3.02, 7.391], [1.439, 0.48, 12.778], [1.809, 4.373, 9.555], [0.182, 9.459, 6.47], [2.316, 7.725, 6.172], [6.136, 0.165, 8.139], [9.752, 8.157, 6.132], [8.655, 4.036, 7.696], [6.038, 0.501, 6.579], [8.464, 8.064, 12.059], [9.465, 2.635, 5.702], [2.25, 4.066, 11.109], [4.958, 1.707, 6.453], [1.26, 6.576, 5.753], [10.224, 6.617, 6.317], [4.41, 9.248, 10.89], [0.769, 9.872, 17.465], [2.852, 0.026, 13.426], [5.793, 6.793, 15.866], [5.891, 5.716, 7.421], [1.317, 1.88, 8.72], [0.708, 3.971, 7.224], [5.621, 1.13, 9.412], [2.181, 7.878, 13.962], [0.189, 0.71, 8.879], [9.818, 6.382, 7.889], [2.759, 5.307, 16.3], [0.458, 9.828, 8.045], [9.933, 0.17, 5.754], [3.654, 1.148, 14.234], [9.016, 1.282, 6.47], [2.037, 2.446, 11.275], [6.062, 6.858, 6.247], [0.094, 0.615, 10.499], [9.345, 1.273, 8.091], [4.539, 5.926, 8.312], [3.704, 7.972, 10.102], [2.402, 7.455, 7.782], [6.888, 6.118, 11.598], [9.585, 5.311, 5.579], [6.894, 7.729, 12.103], [2.599, 2.721, 16.384], [4.741, 8.423, 7.833], [3.687, 9.656, 12.291], [1.693, 4.058, 16.185], [5.104, 2.772, 8.935], [8.124, 1.541, 14.877], [5.697, 9.625, 5.756], [1.774, 3.389, 8.29], [1.339, 4.826, 12.192], [5.662, 4.224, 6.821], [9.076, 8.536, 14.667], [3.788, 7.325, 8.589], [6.741, 1.309, 10.534], [4.326, 4.419, 23.084], [7.826, 9.672, 23.103], [6.076, 1.755, 21.988], [7.826, 0.64, 21.71], [2.821, 9.705, 18.992], [0.7, 4.069, 14.952], [6.078, 8.378, 23.472], [4.327, 3.166, 21.5], [7.83, 8.421, 21.517], [8.436, 3.171, 14.748], [4.452, 1.537, 17.826], [6.074, 5.567, 23.517], [6.073, 0.321, 23.524], [6.566, 1.788, 15.667], [6.08, 2.045, 19.941], [9.951, 7.431, 13.241], [6.142, 0.532, 17.433], [4.395, 3.043, 19.374], [5.625, 4.195, 16.379], [4.326, 0.639, 21.702], [9.578, 0.584, 17.968], [7.482, 8.054, 15.973], [4.326, 9.674, 23.1], [0.826, 0.64, 21.703], [0.826, 4.421, 23.09], [7.814, 3.188, 19.378], [4.328, 8.419, 21.516], [2.464, 6.008, 18.137], [7.825, 4.419, 23.088], [6.23, 9.583, 16.121], [2.576, 0.324, 23.52], [5.171, 5.136, 13.874], [8.532, 9.113, 17.447], [2.74, 4.422, 19.284], [2.578, 7.009, 21.997], [9.573, 3.127, 23.463], [9.545, 1.963, 19.834], [9.228, 6.683, 16.265], [4.415, 8.39, 19.435], [0.97, 8.776, 19.334], [9.579, 8.38, 23.473], [7.811, 8.401, 19.35], [7.365, 6.858, 17.893], [9.663, 9.749, 19.569], [7.827, 5.895, 21.704], [9.575, 1.758, 21.992], [6.006, 9.636, 18.923], [9.578, 7.01, 21.998], [2.578, 5.568, 23.518], [0.622, 1.903, 17.914], [5.884, 4.416, 19.019], [9.397, 7.14, 19.735], [8.215, 4.223, 17.577], [2.577, 3.128, 23.455], [0.822, 3.167, 21.506], [9.577, 0.323, 23.524], [2.576, 1.756, 21.986], [7.826, 3.168, 21.503], [9.095, 0.803, 15.919], [9.576, 5.568, 23.518], [0.828, 5.892, 21.704], [0.753, 4.565, 17.593], [0.827, 8.418, 21.516], [9.424, 5.852, 18.073], [0.826, 9.674, 23.099], [6.077, 7.01, 21.996], [6.075, 3.126, 23.457], [0.756, 3.281, 19.376], [6.107, 7.362, 20.001], [4.322, 6.848, 18.075], [4.328, 5.892, 21.699], [2.576, 8.38, 23.47], [2.396, 9.393, 14.533], [7.886, 0.898, 13.426], [5.796, 5.714, 17.592], [2.524, 7.312, 19.879], [2.4, 0.98, 17.787], [7.05, 1.916, 12.196], [0.774, 7.244, 17.941], [7.324, 3.694, 16.072], [3.789, 4.471, 11.23], [1.269, 7.903, 12.596], [10.465, 8.332, 16.237], [3.638, 7.189, 14.052], [7.744, 1.554, 18.089], [0.997, 7.249, 14.908], [2.534, 1.948, 19.747], [0.112, 3.995, 13.265], [9.276, 5.46, 12.795], [5.46, 4.401, 12.092], [9.584, 4.456, 19.622], [4.685, 2.671, 14.882]]}, "structure_after_r2SCAN": {"cell_angstrom": [10.5, 10.5, 29.0], "elements": "Si O O O O O Si Si Si O O Si O O O O Si O Si O O Si Si O O O Si O O Si O O Si Si O Si O Si O O Si Si Si O O O O O Si O O O O O O O O O Si O O O Si O Si O Si O O O Si O Hf Hf Hf O O O O O O O O O O O O Hf Hf Hf O O Hf Hf Hf O Hf Hf O Hf Hf O O O O O Hf O O O Hf Hf O Hf O O O Hf O Hf O O O O O O O O Hf O O O O O O Hf Hf Hf O Hf O O O O O O Ga O Sc Ga O Ga O O Sc O O O O Ga O Sc O Sc", "tags": "11100010111010010101100000010100011110001100100101010010101101101001010122221122211221111112112221212121112211112111221221111222221221212221112211111111111111111111", "positions_angstrom": [[8.094, 5.041, 11.433], [8.982, 5.29, 10.118], [4.453, 0.156, 10.038], [1.648, 9.165, 5.854], [3.771, 7.743, 5.476], [7.476, 1.032, 6.116], [0.624, 1.408, 11.732], [8.667, 5.42, 8.53], [4.933, 6.359, 14.174], [9.879, 2.274, 12.31], [5.491, 2.433, 12.739], [5.131, 8.196, 6.263], [5.838, 8.636, 11.234], [7.151, 5.95, 8.41], [3.136, 3.356, 7.419], [6.167, 7.329, 13.519], [9.757, 3.975, 6.507], [7.417, 3.608, 11.51], [4.71, 3.02, 7.391], [1.28, 0.392, 12.802], [1.706, 4.352, 9.57], [0.182, 9.459, 6.47], [2.316, 7.725, 6.172], [6.136, 0.165, 8.139], [9.752, 8.157, 6.132], [8.655, 4.036, 7.696], [6.038, 0.501, 6.579], [8.339, 7.853, 11.911], [9.465, 2.635, 5.702], [1.987, 4.061, 11.155], [4.958, 1.707, 6.453], [1.26, 6.576, 5.753], [10.224, 6.617, 6.317], [4.354, 9.248, 10.86], [0.442, 9.451, 17.338], [2.724, -0.075, 13.38], [5.503, 6.476, 15.687], [5.891, 5.716, 7.421], [1.317, 1.88, 8.72], [0.708, 3.971, 7.224], [5.634, 1.108, 9.392], [2.053, 7.738, 13.829], [0.189, 0.71, 8.879], [9.818, 6.382, 7.889], [2.486, 4.857, 16.194], [0.458, 9.828, 8.045], [9.933, 0.17, 5.754], [3.504, 1.085, 14.149], [9.016, 1.282, 6.47], [1.825, 2.442, 11.37], [6.062, 6.858, 6.247], [0.069, 0.516, 10.471], [9.345, 1.273, 8.091], [4.539, 5.926, 8.312], [3.656, 7.97, 10.084], [2.402, 7.455, 7.782], [6.702, 5.987, 11.406], [9.585, 5.311, 5.579], [6.761, 7.57, 11.987], [2.175, 2.294, 16.455], [4.741, 8.423, 7.833], [3.567, 9.626, 12.217], [1.384, 3.642, 16.104], [5.104, 2.772, 8.935], [7.923, 1.197, 14.72], [5.697, 9.625, 5.756], [1.774, 3.389, 8.29], [0.952, 4.787, 12.159], [5.662, 4.224, 6.821], [8.877, 8.178, 14.528], [3.788, 7.325, 8.589], [6.849, 1.223, 10.393], [3.96, 3.983, 22.912], [7.46, 9.236, 22.93], [5.71, 1.319, 21.815], [7.46, 0.204, 21.538], [2.481, 9.277, 18.864], [0.468, 3.658, 14.822], [5.712, 7.941, 23.299], [3.961, 2.73, 21.327], [7.464, 7.985, 21.345], [8.25, 2.838, 14.563], [4.113, 1.084, 17.677], [5.708, 5.13, 23.345], [5.707, -0.115, 23.351], [6.366, 1.484, 15.458], [5.721, 1.641, 19.78], [9.846, 7.238, 13.064], [5.794, 0.141, 17.176], [4.027, 2.596, 19.188], [5.42, 3.893, 16.082], [3.96, 0.203, 21.53], [9.219, 0.152, 17.836], [7.223, 7.682, 15.764], [3.96, 9.237, 22.927], [0.46, 0.204, 21.531], [0.46, 3.985, 22.917], [7.458, 2.741, 19.216], [3.963, 7.983, 21.344], [2.135, 5.592, 18.016], [7.459, 3.983, 22.916], [6.011, 9.237, 15.845], [2.21, -0.113, 23.348], [5.048, 4.859, 13.625], [8.246, 8.674, 17.276], [2.37, 4.008, 19.16], [2.212, 6.573, 21.824], [9.207, 2.691, 23.29], [9.148, 1.535, 19.682], [8.96, 6.254, 16.087], [4.082, 7.987, 19.256], [0.636, 8.357, 19.196], [9.213, 7.944, 23.301], [7.46, 7.976, 19.169], [7.052, 6.435, 17.706], [9.309, 9.313, 19.428], [7.461, 5.459, 21.532], [9.21, 1.322, 21.819], [5.665, 9.189, 18.638], [9.212, 6.574, 21.825], [2.212, 5.132, 23.345], [0.231, 1.464, 17.818], [5.478, 3.975, 18.742], [9.033, 6.711, 19.577], [7.925, 3.779, 17.442], [2.212, 2.692, 23.283], [0.456, 2.731, 21.333], [9.211, -0.114, 23.352], [2.21, 1.32, 21.814], [7.46, 2.731, 21.33], [8.834, 0.438, 15.787], [9.21, 5.132, 23.345], [0.462, 5.456, 21.531], [0.41, 4.176, 17.454], [0.461, 7.982, 21.343], [9.097, 5.438, 17.922], [0.46, 9.238, 22.926], [5.711, 6.574, 21.824], [5.709, 2.689, 23.284], [0.405, 2.867, 19.221], [5.756, 6.944, 19.823], [3.98, 6.452, 17.89], [3.962, 5.456, 21.526], [2.21, 7.944, 23.297], [2.356, 9.222, 14.447], [7.742, 0.586, 13.251], [5.464, 5.342, 17.38], [2.191, 6.886, 19.72], [2.036, 0.569, 17.634], [7.146, 1.798, 12.052], [0.44, 6.822, 17.814], [7.123, 3.339, 15.897], [3.51, 4.484, 11.352], [1.152, 7.832, 12.468], [10.185, 7.921, 16.129], [3.468, 6.946, 13.838], [7.375, 1.1, 17.935], [0.871, 7.069, 14.756], [2.179, 1.521, 19.592], [-0.245, 3.817, 13.206], [8.992, 5.308, 12.798], [5.316, 4.19, 11.783], [9.242, 4.037, 19.48], [4.66, 2.605, 14.506]]}, "run_times": ["melt and quench of 2 cells with the learned potential PET-MAD, 64 runs (164 atoms): 2,582 to 6,351 s each on 4 vCPUs (AMD EPYC, Intel Xeon).", "r²SCAN relaxation, 127 runs (164 atoms): 113 to 1,102 s each on 16 vCPUs (AMD EPYC, Intel Xeon).", "HSE06 single point, 4 runs (164 atoms): 692 to 893 s each on 16 vCPUs (AMD EPYC, Intel Xeon)."]}